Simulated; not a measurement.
{"subject": "Diffusion of Ni along the coincidence interface of Mo(110) with β-Si3N4(0001)", "series": ["Solutes and the host's own atoms diffusing along the coincidence interface of Mo(110) with β-Si3N4(0001), in which the moving element changes", "Diffusion of Ni along interfaces of Mo (bcc), in which the liner or cap changes"], "method": "Plane-wave PAW r²SCAN, at a cutoff of 510 eV, with no spin–orbit coupling, zero-point energy, tunnelling or entropy. The periodic cell has 202 sites and one defect, 7.7 Å from its images. Its size is fixed, as are the atoms at its second interface, 13.0 Å away through the Mo and 12.1 Å on the other side. The perfect crystal's cell has 128 sites, and meshes that are about as dense. A learned potential proposed the defect's forms and the hops between them, some of several atoms at once, from 4.5 Å into the Mo, where heights are negative, to 1.0 Å beyond the interface. The guest wasn't tried on the sites of the Si3N4 or inside that, where it may lie lower. An optimiser of ours then relaxed on r²SCAN's forces the forms that might be lowest, and the forms and saddles of the lowest routes, aiming at 0.03 eV/Å, on 3 k-points and with a Gaussian smearing of 0.25 eV. It passed by those of the host's hops that the potential, corrected by the case's DFT results, put about 0.3 eV or more under their route's top. Hops in which atoms pass from site to site in a ring round the cell were left out. Each relaxed hop was traced from end to end, in steps that move no atom by more than about 1 Å, so a short one may have no points but its ends and its top. No frequencies were calculated. Each energy is a single point on 24 k-points, with a search for lower electronic states, extrapolated from a smearing of 0.15 eV. There the program solves a few k-points and interpolates to the rest, and the search's trials take a coarser mesh. The other methods are such single points on r²SCAN's deciding structures, on 24 k-points, scaled to their own volume of Mo: PBEsol (480 eV, lengths × 0.9932) and RPBE (480 eV, lengths × 1.008). Lengths, charges and moments are r²SCAN's. A route is a chain of hops that carries Ni on without end, at least partly along the named direction, and its migration barrier is its highest point over that defect's lowest form. A guest and its vacancy or extra atom travel together, within about half the cell's width, so routes on which they part are left out. Each activation energy counts from the lowest state in its own cell, so where the interface binds the mover it can have a higher one than the crystal and still carry more. An activation energy adds the cost of forming that defect from the lowest state of Ni in the same cell, with the host's atoms taken from or given to the perfect crystal.", "known_errors": "In random cases without a gap, a second search, twice as hard and on another potential, changed the easiest direction's value by 0.03 eV on average (2% of the mean value), and by over 0.1 eV in 4 of 32, and the other direction's by 0.02 eV on average (1% of the mean value), and by over 0.1 eV in 3 of 32. In tests, mostly of metals' grain boundaries, a new search in a cell of about twice the area changed the easiest direction's value by 0.15 eV on average (8% of the mean value), and by over 0.1 eV in 7 of 12, and the other direction's by 0.13 eV on average (6% of the mean value), and by over 0.1 eV in 3 of 11. One ordered boundary or interface at 0 K isn't a real one, which is more disordered and has many routes.", "lab_check": "This sort missed its lab check, of activation energies along wires' interfaces. Differences between liners or caps were off by 0.39 eV, or 128% of their measured size. Real liners and caps are often amorphous, and ours are crystals.", "clean_interface": {"method": "r²SCAN", "surface_cells_of_wire_and_partner": [15, 2], "angle_between_their_shortest_lattice_vectors_deg": 19.5, "wire_strain_percent": 0, "partner_principal_strains_percent": [3.6, 1.5], "wire_thickness_A": 13.0, "partner_thickness_A": 12.1, "wire_atoms_in_a_full_layer": 15, "wire_atoms_added_at_the_interface": 0, "wires_outer_layers": [{"atoms": 15, "spacing_from_the_partners_first_layer_A": 1.93}], "pairs_across_the_interface": {"Mo-N": {"shortest_A": 2.11, "within_2.7_A": {"pairs_per_nm2": 15.2, "mean_A": 2.3}}, "Mo-Si": {"shortest_A": 2.39, "within_3.18_A": {"pairs_per_nm2": 18.0, "mean_A": 2.68}}}, "work_of_parting_one_layer_within_the_wire_J_m2": 5.85, "found_by": "learned potentials' searches over translations and the number of the wire's atoms, with the lowest forms relaxed in r²SCAN. The orientation and termination were chosen, and the interface was kept sharp."}, "in_the_perfect_crystal": [{"defect": "Ni on a site", "searched": {"PET-MAD": {"starts": 5, "forms": 1}, "r²SCAN": {"forms": 1}}, "forms": [{"form": "A", "Ni": {"neighbours_A": {"Mo": [2.73, 2.73, 2.73, 2.74, 2.74, 2.74, 2.74, 2.74, 3.09, 3.09, 3.1, 3.1, 3.1, 3.1]}, "next_atom_beyond_those_A": 4.44, "Voronoi_volume_A3": 15.5, "from_the_nearest_Mo_site_A": 0.01, "Bader_charge_e": -0.45, "moment_muB": -0.0}, "over_the_lowest_form_eV": {"r²SCAN": 0.0}}], "lowest_form_over_the_lowest_state_of_Ni_here_eV": {"r²SCAN": 0.0, "PBEsol": 0.0, "RPBE": 0.0}}, {"defect": "Ni in place of Mo, with one Mo vacancy", "searched": {"PET-MAD": {"starts": 25, "forms": 6, "paths": 13}, "r²SCAN": {"forms": 5, "paths": 2}}, "forms": [{"form": "A", "Ni": {"neighbours_A": {"Mo": [2.71, 2.71, 2.72, 2.72, 2.73, 2.73, 2.73, 3.08, 3.08, 3.08, 3.1, 3.1, 3.1]}, "next_atom_beyond_those_A": 4.43, "Voronoi_volume_A3": 16.8, "from_the_nearest_Mo_site_A": 0.01, "Bader_charge_e": -0.47, "moment_muB": 0.0}, "emptiest_Mo_site_before_it_was_emptied": {"neighbours_A": {"Mo": [2.73, 2.73, 2.73, 2.73, 2.73, 2.73, 2.73, 2.73, 3.15, 3.15, 3.15, 3.15, 3.15, 3.15]}, "next_atom_beyond_those_A": 4.46, "Voronoi_volume_A3": 15.6}, "nearest_atom_to_that_site_now_A": 2.66, "Ni_to_that_A": 2.73, "over_the_lowest_form_eV": {"r²SCAN": 0.0}}, {"form": "B", "Ni": {"neighbours_A": {"Mo": [2.7, 2.71, 2.71, 2.71, 2.74, 2.74, 2.74, 2.74, 3.08, 3.09, 3.09, 3.09, 3.12]}, "next_atom_beyond_those_A": 4.41, "Voronoi_volume_A3": 15.7, "from_the_nearest_Mo_site_A": 0.01, "Bader_charge_e": -0.54, "moment_muB": -0.0}, "emptiest_Mo_site_before_it_was_emptied": {"neighbours_A": {"Mo": [2.73, 2.73, 2.73, 2.73, 2.73, 2.73, 2.73, 2.73, 3.15, 3.15, 3.15, 3.15, 3.15, 3.15]}, "next_atom_beyond_those_A": 4.46, "Voronoi_volume_A3": 15.6}, "nearest_atom_to_that_site_now_A": 2.7, "Ni_to_that_A": 3.14, "over_the_lowest_form_eV": {"r²SCAN": 0.31}}], "lowest_form_over_the_lowest_state_of_Ni_here_eV": {"r²SCAN": 2.83, "PBEsol": 2.77, "RPBE": 2.55}, "main_hops": [{"hop": 1, "between_forms": ["A", "A"], "atoms_that_move_A": [["Ni", 2.74]], "Ni_at_the_top": {"neighbours_A": {"Mo": [2.61, 2.62, 2.62, 2.62, 2.62, 2.62]}, "next_atom_beyond_those_A": 3.37, "Voronoi_volume_A3": 18.7, "Bader_charge_e": -0.34, "moment_muB": 0.17}, "top_over_its_two_ends_eV": {"r²SCAN": [0.74, 0.74]}, "top_over_the_lowest_form_eV": {"r²SCAN": 0.74}}, {"hop": 2, "between_forms": ["A", "B"], "atoms_that_move_A": [["Mo", 2.63]], "Mo_at_the_top": {"neighbours_A": {"Mo": [2.58, 2.59, 2.73, 2.73, 2.75], "Ni": [2.61]}, "next_atom_beyond_those_A": 3.11, "Voronoi_volume_A3": 19.0, "Bader_charge_e": 0.18, "moment_muB": 0.0}, "top_over_its_two_ends_eV": {"r²SCAN": [1.22, 0.91]}, "top_over_the_lowest_form_eV": {"r²SCAN": 1.22}}], "lowest_route_in_any_direction": {"hops_in_a_repeat": 5, "repeat_A": 2.74, "highest_hop": 2, "migration_barrier_eV": {"r²SCAN": 1.22, "PBEsol": 1.09, "RPBE": 1.08}}}, {"defect": "Ni as an interstitial, or on a site beside an interstitial Mo atom", "searched": {"PET-MAD": {"starts": 62, "forms": 6, "paths": 277}, "r²SCAN": {"forms": 1, "paths": 1, "further_tops_looked_at": 6}}, "forms": [{"form": "A", "Ni": {"neighbours_A": {"Mo": [2.18, 2.18, 2.18, 2.18]}, "next_atom_beyond_those_A": 2.81, "Voronoi_volume_A3": 12.2, "from_the_nearest_Mo_site_A": 1.75, "Bader_charge_e": -0.78, "moment_muB": 0.0}, "over_the_lowest_form_eV": {"r²SCAN": 0.0}}], "lowest_form_over_the_lowest_state_of_Ni_here_eV": {"r²SCAN": 4.49, "PBEsol": 4.59, "RPBE": 4.4}, "main_hops": [{"hop": 1, "between_forms": ["A", "A"], "atoms_that_move_A": [["Ni", 2.21]], "Ni_at_the_top": {"neighbours_A": {"Mo": [2.11, 2.18, 2.19, 2.43, 2.5]}, "next_atom_beyond_those_A": 3.02, "Voronoi_volume_A3": 12.6, "Bader_charge_e": -0.74, "moment_muB": 0.0}, "top_over_its_two_ends_eV": {"r²SCAN": [0.07, 0.07]}, "top_over_the_lowest_form_eV": {"r²SCAN": 0.07}}], "lowest_route_in_any_direction": {"hops_in_a_repeat": 2, "repeat_A": 3.15, "highest_hop": 1, "migration_barrier_eV": {"r²SCAN": 0.07, "PBEsol": 0.06, "RPBE": 0.05}}}], "at_the_interface": [{"defect": "Ni on a site", "searched": {"PET-MAD": {"starts": 46, "forms": 31}, "r²SCAN": {"forms": 1}}, "forms": [{"form": "A", "Ni": {"height_A": -1.16, "neighbours_A": {"Si": [2.27], "Mo": [2.5, 2.64, 2.68, 2.71, 2.71, 2.86, 2.9]}, "next_atom_beyond_those_A": 3.0, "Voronoi_volume_A3": 14.8, "from_the_nearest_Mo_site_A": 0.19, "Bader_charge_e": -0.68, "moment_muB": 0.0}, "over_the_lowest_form_eV": {"r²SCAN": 0.0}}], "lowest_form_over_the_lowest_state_of_Ni_here_eV": {"r²SCAN": 0.0, "PBEsol": 0.0, "RPBE": 0.0}}, {"defect": "Ni in place of Mo, with one Mo vacancy", "not_calculated": "The learned potential put this defect's forms, and any routes that it found, over 1 eV above another's."}, {"defect": "Ni as an interstitial, or on a site beside an interstitial Mo atom", "searched": {"PET-MAD": {"starts": 311, "forms": 99, "paths": 370}, "r²SCAN": {"forms": 13, "paths": 8, "further_tops_looked_at": 5}}, "forms": [{"form": "A", "Ni": {"height_A": 0.89, "neighbours_A": {"N": [2.0, 2.02, 2.17]}, "next_atom_beyond_those_A": 2.4, "Voronoi_volume_A3": 12.8, "from_the_nearest_Mo_site_A": 2.31, "Bader_charge_e": 0.25, "moment_muB": 0.0}, "host_atoms_well_off_their_sites": 1, "over_the_lowest_form_eV": {"r²SCAN": 0.0}}, {"form": "B", "Ni": {"height_A": 0.6, "neighbours_A": {"N": [1.97, 2.39], "Mo": [2.28, 2.44], "Si": [2.32, 2.34, 2.4]}, "next_atom_beyond_those_A": 2.74, "Voronoi_volume_A3": 13.4, "from_the_nearest_Mo_site_A": 2.15, "Bader_charge_e": -0.27, "moment_muB": 0.0}, "host_atoms_well_off_their_sites": 1, "over_the_lowest_form_eV": {"r²SCAN": 0.51}}, {"form": "C", "Ni": {"height_A": 0.48, "neighbours_A": {"N": [1.97, 2.13, 2.41], "Mo": [2.3, 2.4, 2.54], "Si": [2.47]}, "next_atom_beyond_those_A": 2.61, "Voronoi_volume_A3": 11.3, "from_the_nearest_Mo_site_A": 2.06, "Bader_charge_e": -0.06, "moment_muB": 0.0}, "host_atoms_well_off_their_sites": 1, "over_the_lowest_form_eV": {"r²SCAN": 0.76}}], "main_hops": [{"hop": 1, "between_forms": ["C", "B"], "atoms_that_move_A": [["Ni", 2.85]], "Ni_at_the_top": {"height_A": 0.41, "neighbours_A": {"N": [1.9], "Mo": [2.22, 2.34], "Si": [2.27, 2.28]}, "next_atom_beyond_those_A": 2.61, "Voronoi_volume_A3": 12.4, "Bader_charge_e": -0.27, "moment_muB": 0.0}, "top_over_its_two_ends_eV": {"r²SCAN": [1.38, 1.63]}, "top_over_the_lowest_form_eV": {"r²SCAN": 2.15}}], "lowest_route_along_[-111]": {"hops_in_a_repeat": 10, "repeat_A": {"[-111]": 13.64, "[1-12]": 7.72}, "highest_hop": 1, "migration_barrier_eV": {"r²SCAN": 2.15, "PBEsol": 2.06, "RPBE": 1.89}}, "lowest_route_along_[1-12]": {"hops_in_a_repeat": 10, "repeat_A": {"[-111]": 13.64, "[1-12]": 7.72}, "highest_hop": 1, "migration_barrier_eV": {"r²SCAN": 2.15, "PBEsol": 2.06, "RPBE": 1.89}}}], "no_result": "These searches give no activation energy along the interface, since its energies there include the clean cell's own gain.", "run_times": ["search for forms and paths on the learned potential PET-MAD, 21 runs (127 to 203 atoms): 1 to 3,895 s each on 8 vCPUs (AMD EPYC, AMD EPYC 9755, Intel Xeon).", "search for forms and paths on the learned potential PET-MAD, 3 runs (129 to 203 atoms): 86 to 9,490 s each on 16 vCPUs (AMD EPYC 9755).", "force constants on the learned potential PET-MAD, from which DFT's optimiser starts, 8 runs (202 to 203 atoms): 71 to 350 s each on 8 vCPUs (AMD EPYC 9755).", "r²SCAN relaxations of forms, paths and saddles in the DFT code, 10 runs (202 to 203 atoms): 26 to 299 s each on one H100.", "r²SCAN single point, with a search for lower electronic states, in the DFT code, 12 runs (127 to 203 atoms): 25 to 53 s each on one H100.", "PBEsol stresses of the perfect crystal, for its lattice, in the DFT code (1 atoms): 5 s on 16 vCPUs (AMD EPYC).", "PBEsol single point, with a search for lower electronic states, in the DFT code, 8 runs (127 to 203 atoms): 26 to 28 s each on one H100.", "RPBE stresses of the perfect crystal, for its lattice, in the DFT code (1 atoms): 4 s on 16 vCPUs (AMD EPYC).", "RPBE single point, with a search for lower electronic states, in the DFT code, 8 runs (127 to 203 atoms): 18 to 30 s each on one H100.", "r²SCAN single point, with a search for lower electronic states, in the DFT code (202 atoms): 45 s on one H200.", "PBEsol single point, with a search for lower electronic states, in the DFT code (202 atoms): 24 s on one H200.", "RPBE single point, with a search for lower electronic states, in the DFT code (202 atoms): 27 s on one H200.", "r²SCAN relaxations of forms, paths and saddles in the DFT code, 13 runs (127 to 129 atoms): 566 to 23,342 s each on 16 vCPUs (AMD EPYC 9755, Intel Xeon 6975P-C, Intel Xeon Platinum 8488C).", "r²SCAN relaxations of forms, paths and saddles in the DFT code, in which at least one calculation stopped for want of memory: 3,402 s on 16 vCPUs (AMD EPYC 9755).", "r²SCAN relaxations of forms, paths and saddles in the DFT code (129 atoms): 1,734 s on 32 vCPUs (AMD EPYC 9755).", "r²SCAN single point, with a search for lower electronic states, in the DFT code (128 atoms): 387 s on 16 vCPUs (AMD EPYC).", "PBEsol single point, with a search for lower electronic states, in the DFT code (128 atoms): 217 s on 16 vCPUs (AMD EPYC).", "RPBE single point, with a search for lower electronic states, in the DFT code (128 atoms): 160 s on 16 vCPUs (AMD EPYC)."]}